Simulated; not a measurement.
{"formula": "BaSrIn2Cl6", "space_group": "R3", "property": "spin–orbit splittings at the band edges", "method": {"name": "r²SCAN with spin–orbit coupling", "program": "dft", "known_error": "In our tests on 11 semiconductors with no atom heavier than tellurium, r²SCAN's split-off energies were typically 5% under the measured ones (in Carrier and Wei, arXiv:cond-mat/0403409), while its gaps are usually too narrow, and its spin splittings have had only one test against measurement (Sakano et al., arXiv:1205.3005)."}, "notes": ["The bands, and so the gap, were made self-consistent with spin–orbit coupling, with no atom moved.", "Coordinates of k are in the reciprocal axes of the conventional cell.", "The remaining notes are on the crystal's structure and ground state.", "The gap of a halide in r²SCAN+rVV10 is typically 25 to 35% too narrow, by our tests."], "caution": "The crystal's structure or ground state is in some doubt; see the notes after the results.", "structure": {"cell": {"a": 8.124, "c": 16.287}, "sites": [["Ba", "3a", 0, 0, 0], ["Sr", "3a", 0, 0, 0.4866], ["In", "3a", 0, 0, 0.2378], ["In", "3a", 0, 0, 0.7415], ["Cl", "9b", 0.0855, 0.7074, 0.5326], ["Cl", "9b", 0.0866, 0.4053, 0.0268]], "relaxed_in": "r²SCAN+rVV10", "starting_structure": "a calculated one from the Alexandria database"}, "values": {"r²SCAN_gap_without_the_coupling_eV": 3.56, "r²SCAN_gap_with_the_coupling_eV": 3.52, "valence_top_at": "near k = (0, 0.01, 1.32)", "conduction_bottom_at": "near k = (0.09, 0.43, 0.93)", "valence_spin_splitting_meV": 6, "conduction_spin_splitting_meV": 36, "conduction_spin_splitting_coefficient_α_eV_Å": 0.27}, "ground_state": {"method": "r²SCAN+rVV10", "program": "dft", "energy_above_hull_meV_per_atom": 102, "magnetic_order": "none"}, "notes_on_the_results": {"notes": ["Without the coupling, neither edge is a threefold level that lies clear of the other bands, so no split-off energy is given.", "Spins at the valence edge: the band's two branches lie 5.7 meV apart. The edge lies 0.071 Å⁻¹ from the zone-boundary point k = (0, 0, 1.5), where time reversal makes them meet, and 4.8 meV higher than the band there. The mean of the two branches is higher at the edge too, and without the coupling the edge already lies 0.06 Å⁻¹ from that point. So it has been moved by something besides the splitting, and no linear coefficient describes it. Close to that point the band's branches part by 2αk, with α of 0.06 eV Å along [0 0 1] and next to nothing across it, which doesn't count as the edge's.", "Spins at the conduction edge: the band's two branches lie 36 meV apart. The edge lies 0.078 Å⁻¹ from the zone-boundary point k = (0, 0.5, 1), where time reversal makes them meet, and 10 meV lower than the band there. Near that point they part by 2αk, with a linear coefficient α of 0.27 eV Å along [3 −2 −1], 0.08 roughly along [3 3 1], and next to nothing at right angles to both. The spins keep mostly to one axis, roughly along [2 3 −1]. Their component along it makes up 91% of their squared length, with each direction of k weighted by its splitting squared. The points that are equivalent to it, or nearly, have other axes, and over them all the share is 41%. Rashba's pattern makes up 59% of the spins' squared length, with the same weights.", "The remaining notes are on the crystal's structure and ground state.", "The crystal's relaxation moved far from the starting structure."]}, "run_times": {"this_property": ["r²SCAN single point, 2 runs (10 atoms): 13 s (50 k-points) and 36 s (162 k-points) on 4 vCPUs (Intel Xeon).", "r²SCAN single point with band energies, 2 runs (10 atoms, 50 k-points): 27 s (bands at 25 k-points) and 37 s (bands at 47 k-points) on 4 vCPUs (Intel Xeon).", "r²SCAN+SOC single point with band energies (10 atoms, 50 k-points, with a search for the band edges over many further k-points): 47 s on 16 vCPUs (Intel Xeon).", "Together these used 20 vCPU-minutes."]}}